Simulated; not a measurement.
{"formula": "Ba6PtAu2O", "space_group": "P2_1/c", "property": "Mössbauer parameters", "of": {"nucleus": "197Au"}, "method": {"name": "r²SCAN", "program": "dft", "known_error": "Those of linear gold(I) were 11 to 38% too small, and those of square-planar gold(III) up to 1.9 mm/s off, most of all where the measured one is near zero."}, "notes": ["Spin–orbit coupling is left out, which can move the gradients at and beside Pt and Au. In our tests it moved some heavy elements' by next to nothing, and Bi's in Bi₂Se₃ by over half.", "The line was fitted to shifts from −1.47 to +2.45 mm/s, so one outside that range may be further off."], "structure": {"cell": {"a": 7.606, "b": 8.327, "c": 13.447, "beta": 124.23}, "sites": [["Ba", "4e", 0.1426, 0.1753, 0.4431], ["Ba", "4e", 0.2691, 0.6975, 0.4401], ["Ba", "4e", 0.3817, 0.0329, 0.2651], ["Pt", "2a", 0, 0, 0], ["Au", "4e", 0.207, 0.0972, 0.7493], ["O", "2d", 0.5, 0, 0.5]], "relaxed_in": "r²SCAN", "starting_structure": "a calculated one from the Alexandria database"}, "values": {"sites": {"Au": {"isomer_shift_mm_per_s": null, "quadrupole_splitting_mm_per_s": 1.02, "Vzz_1e21_V_per_m2": 9.4, "asymmetry": 0.35, "Vzz_axis": "towards a neighbouring Ba"}}}, "ground_state": {"method": "r²SCAN", "program": "dft", "energy_above_hull_meV_per_atom": 55, "magnetic_order": "none"}, "notes_on_the_results": {"notes": ["The parameters are for atoms at rest. Velocities are for the γ ray of 77.3 keV. The splitting has the sign of eQVzz, for the ground level's tabulated quadrupole moment Q of +547 mb (Stone, IAEA, INDC(NDS)-0833, 2021).", "At Au the isomer shift comes out as +7.08 mm/s.", "At Au, a coarser mesh of k-points changes the quadrupole splitting by 0.05 mm/s.", "By Löwdin's projections in the DFT code, Au's d orbitals hold 9.71 electrons, and dxy + dx²−y² − (dxz + dyz)/2 − dz² is +0.01, with z along the axis of Vzz. These counts move charge from anions to cations, so they compare only between sites with like neighbours, and to about 0.03 electron. A positive imbalance makes Vzz more positive, but uneven p orbitals, which aren't counted, often outweigh it.", "The isomer shift is against a source in Pt, from the density at the nucleus by a straight line that is fitted to the measured shifts of 12 sites. It misses those by nearly a fifth of their range, so the shift isn't given as a value."]}, "run_times": {"this_property": ["r²SCAN single point with electric field gradients (20 atoms, 294 k-points): 63 s on 16 vCPUs (Intel Xeon).", "r²SCAN single point with electric field gradients on a coarser k-mesh as a check (20 atoms, 140 k-points): 3.8 min on 4 vCPUs (Intel Xeon).", "r²SCAN single point (20 atoms, 140 k-points): 51 s on 16 vCPUs (Intel Xeon).", "Together these used 46 vCPU-minutes."]}}